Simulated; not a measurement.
{"formula": "LaPd2Al5", "space_group": "Immm", "property": "electric field gradients and quadrupole couplings", "method": {"name": "r²SCAN", "program": "our DFT code", "known_error": "In our tests on 74 crystals, 83 quadrupole couplings of various elements lay typically 10% from the measured ones, and within 25% four times in five, though small ones can be far off."}, "notes": ["The gradients are for atoms at rest. Vzz is the tensor's principal value of largest size. A coupling is the size of eQVzz/h, for the isotope's tabulated quadrupole moment Q (Stone, IAEA, INDC(NDS)-0833, 2021). A site's number counts its element's sites in the structure's order.", "The gradient at Pd is what is left of large parts that cancel. In our repeats of gradients over 0.3 × 10²¹ V/m² that passed our other checks, our DFT code's and VASP's sizes differed by over a quarter at 3 of 36 sites of Pd and 12 of 55 of Pt."], "caution": "Some of these results are doubtful; see the notes after them.", "values": {"sites": {"La": {"Vzz_1e21_V_per_m2": 12.8, "asymmetry": 0.11, "isotope": "139La", "quadrupole_coupling_size_MHz": 63.7, "highest_NQR_line_MHz": 13.6}, "Pd": {"Vzz_1e21_V_per_m2": 1.88, "asymmetry": 0.22, "isotope": "105Pd", "quadrupole_coupling_size_MHz": 30.0, "highest_NQR_line_MHz": 8.92}, "Al1": {"Vzz_1e21_V_per_m2": -3.95, "asymmetry": 0.07, "Vzz_axis": "along c (towards a neighbouring Pd)", "isotope": "27Al", "quadrupole_coupling_size_MHz": 14.0, "highest_NQR_line_MHz": 4.2}, "Al2": {"Vzz_1e21_V_per_m2": -1.83, "asymmetry": 0.58, "Vzz_axis": "along b (towards a neighbouring Al)", "isotope": "27Al", "quadrupole_coupling_size_MHz": 6.5, "highest_NQR_line_MHz": 1.85}}}, "structure": {"cell": {"a": 4.135, "b": 7.241, "c": 9.926}, "sites": [["La", "2a", 0, 0, 0], ["Pd", "4j", 0.5, 0, 0.2595], ["Al", "2d", 0.5, 0, 0.5], ["Al", "8l", 0, 0.1882, 0.3495]], "relaxed_in": "r²SCAN", "starting_structure": "a calculated one, made by putting other elements into a structure from the Materials Project or the Crystallography Open Database and relaxing it with the learned potential PET-OMat"}, "ground_state": {"method": "r²SCAN", "program": "our DFT code", "energy_above_hull_meV_per_atom": 0, "magnetic_order": "none"}, "notes_on_the_results": {"notes": ["By Löwdin's projections, Al1's p orbital along the axis of Vzz holds 0.84 electrons, and the two across it 0.67 each on average; Al2's p orbital along the axis of Vzz holds 0.80 electrons, and the two across it 0.71 each on average. These counts move charge from anions to cations, so they compare only between sites with like neighbours, and to about 0.03 electron. In our tests an imbalance of under 0.2 electron followed the gradient poorly.", "At La and Pd, a coarser mesh of k-points may change the gradient by up to a quarter, or by 0.04 × 10²¹ V/m² where it is small."]}, "run_times": {"this_property": ["Our DFT code, r²SCAN single point with electric field gradients, 2 runs (8 atoms): 7 s (1,215 k-points) and 16 s (2,880 k-points) on 16 vCPUs (AMD EPYC).", "Our DFT code, r²SCAN single point (8 atoms, 576 k-points): 20 s on 4 vCPUs (AMD EPYC).", "Together these used 7.5 vCPU-minutes."]}}